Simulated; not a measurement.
{"formula": "Sr3Cu2Ga9", "space_group": "Immm", "property": "optical response and colour of a metal", "method": {"name": "r²SCAN", "program": "dft", "known_error": "In our tests on 21 metals, its reflectance near 633 nm missed the measured one by 4 percentage points in the median, but by 19 to 28 in copper, TiN and AuAl₂, and in an earlier test by 38 in VN."}, "notes": ["The spectrum is that of independent particles, without local fields or spin–orbit coupling. The free electrons' damping isn't calculated, but taken as 0.1 eV. The transitions between bands are smeared by 0.1 eV, and their lifetimes, which would smooth peaks and dips, are left out.", "A reflectance is a flat surface's at normal incidence, and the colour is that of its mirror reflection in daylight. They and ε are means over polarisations. The film is free-standing and has that mean ε, and the sunlight is AM1.5G. The sphere is far smaller than the wavelength, and a value for a range is a mean over photon energy.", "The lowest plasmon is taken as the first energy at which ε₁ rises through zero with an ε₂ under 2, or under 5 if that zero is sharp. The strongest peak of energy loss can lie far higher. Over 8 eV ε₁ often grazes zero, so the plasmon can be many eV wide, and another zero could have counted. Its energy hasn't been tested against measurement."], "structure": {"cell": {"a": 4.394, "b": 9.81, "c": 12.847}, "sites": [["Sr", "2a", 0, 0, 0], ["Sr", "4i", 0, 0, 0.3077], ["Cu", "4h", 0, 0.2102, 0.5], ["Ga", "2d", 0.5, 0, 0.5], ["Ga", "8l", 0, 0.2793, 0.1367], ["Ga", "8l", 0, 0.3625, 0.341]], "relaxed_in": "r²SCAN", "starting_structure": "a calculated one from the Alexandria database"}, "values": {"unscreened_plasma_energy_of_free_electrons_eV": 3.7, "least_unscreened_plasma_energy_over_polarisations_eV": 2.97, "polarisation_of_plasmon_and_onset": "along a", "lowest_plasmon_eV": 12.93, "interband_onset_eV": null, "reflectance_percent": {"450 nm": 62, "550 nm": 61, "633 nm": 61, "650 nm": 61}, "permittivity_at_633_nm": {"ε1": -4.6, "ε2": 24}, "interband_ε2": {"0.5 eV": 55, "0.75 eV": 48, "1 eV": 48, "1.25 eV": 43, "1.5 eV": 34, "2 eV": 23, "3 eV": 15, "5 eV": 5.2}, "plasmonic_quality_−ε1/ε2_at_633_nm": 0.19, "colour_CIELAB": {"L*": 82, "a*": 0, "b*": -1, "C*": 1}, "sunlight_absorbed_by_an_opaque_piece_percent": 36, "daylight_through_a_10_nm_film_percent": 18, "width_of_hyperbolic_range_eV": 0.0, "absorption_of_a_small_sphere_in_water_um2_per_um3": {"400 to 700 nm": 13, "700 to 1350 nm": 4.1}, "mean_interband_ε2_from_800_to_2500_nm": 46}, "ground_state": {"method": "r²SCAN", "program": "dft", "energy_above_hull_meV_per_atom": 75, "magnetic_order": "none"}, "notes_on_the_results": {"notes": ["The free electrons' plasma energy is 3.70 eV (4.2 along a, 3.0 along b and 3.8 along c). The plasmon is given for light polarised along a, where the crystal conducts best. That polarisation's ε₁ first rises through zero at 1.64 eV, but with an ε₂ of 18 that is too damped to count as a plasmon. The lowest zero that is sharp, or has little loss, is the plasmon at 12.93 eV.", "For light polarised along a, the ε₂ of the transitions between bands is already over 1 at 0.3 eV, the lowest energy that is looked at, so no onset is given. A clear window, in which it stays under 1 just above the plasmon, is looked for only where the plasmon lies under 5 eV.", "At 633 nm, by axis, ε is 6.3 + 19i along a, −11 + 19i along b and −8.7 + 33i along c. Depending on the polarisation, it reflects 49% along a, 67% along b and 66% along c, a contrast of 18 points.", "The absorption of a small sphere of it in water has no strong, clear peak between 0.5 and 5 eV, but rises to 99 μm² per μm³ by 5 eV. The sphere's plasmon needs ε₁ near −3.5 and a small ε₂.", "From 0.38 eV to 2.43 eV, ε₁ is negative for one polarisation and positive for another. But to count as hyperbolic it has to be larger in size than ε₂ in both, and no such range is 0.05 eV wide. Within that stretch it comes nearest at 0.57 eV, where ε is −38 + 67i along a, 31 + 64i along b and −13 + 56i along c."]}, "run_times": {"this_property": ["r²SCAN single point with independent-particle optics (14 atoms, 288 k-points, 144-point k-mesh for the optics, 189 bands, k·p interpolation between the k-points): 52 s on 16 vCPUs (AMD EPYC)."]}}